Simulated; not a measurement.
{"material": "amorphous Hf₇₉Al₁₃Zr₈ oxynitride with 29% N", "family": "amorphous high-κ oxides", "design": {"base": "Hf", "second": "Zr", "second_percent": 8, "third": "Al", "third_percent": 13, "fourth": null, "fourth_percent": 0, "nitrogen": 29}, "nominal_atomic_percent": {"Al": 4.83, "Hf": 29.37, "N": 18.22, "O": 44.61, "Zr": 2.97}, "method": "One cell of this glass, which learned potentials quenched from the melt and DFT then relaxed. One cell's values scatter about the glass's. Springs kept the hot anions from pairing. So fast a quench leaves more disorder than a real glass has, and the composition may really crystallise or unmix. VASP then calculated the cells in r²SCAN+rVV10 at one k-point, without spin. A cell counts as relaxed if no force is over 0.15 eV/Å. A learned potential proposes how the ions follow a strain or a field, and directions in which it slides are pinned. That can leave one cell's modulus a fifth too high. The moduli are Voigt's averages, an upper bound. Neighbours are counted within 1.32 times the cation's usual distance to its three nearest anions, and their means are over the cations. The mean bond length averages each kind of bond's median. The formation energy is from the elements' crystals and molecules, whose runs had their own cutoff and k-meshes, with no correction. The electrons' responses are plain r²SCAN's. The spectrum is of independent electrons on a finer mesh, with the empty bands raised by HSE06's shift. Tauc's line is fitted where α is 30,000 to 200,000 per cm, and no gap is given where it ends well below the cells' lowest transitions. The index is at 633 nm, from ε∞ in a finite field, with that spectrum's dispersion.", "check_against_measurements": {"summary": "Against measurements on dense films and bulk glasses of oxides and oxynitrides, this method's mean error, and its root-mean-square error in a change, were: density 1% low and 5% (45 cases); Young's modulus 18% low and 21% (29 cases); index 1% high and 3% (34 cases); dielectric constant κ 3% low and 37% (76 cases); Tauc gap 13% low and 23% (31 cases, and 1 with no value). Over amorphous materials of all sorts, they were 1% high and 2% for 50 bond lengths, and 1% high and 13% for 53 coordination numbers. No formation energy or thermal conductivity was compared.", "properties": {"density": {"bar": "met", "least_change_taken_as_resolved": "12%"}, "Young's modulus": {"bar": "missed, with an error in a change of 21% (23% among films), against a bar of 11% and 64% for predicting no change", "least_change_taken_as_resolved": "26%"}, "refractive index": {"bar": "missed, with an error in a change of 4.1% among films, against a bar of 3.5% and 19% for predicting no change", "least_change_taken_as_resolved": "7%"}, "dielectric constant κ": {"bar": "missed, with an error in a change of 37% (45% among films), against a bar of 15% and 90% for predicting no change", "least_change_taken_as_resolved": "57%"}, "Tauc gap": {"bar": "missed, with an error in a change of 23%, against a bar of 9% and 39% for predicting no change", "least_change_taken_as_resolved": "26%"}, "mean bond length": {"bar": "missed, with an error in a change of 2.7% among films, against a bar of 2% and 22% for predicting no change", "least_change_taken_as_resolved": "4%"}, "mean coordination number": {"bar": "missed, with an error in a change of 13% (15% among films), against a bar of 10% and 69% for predicting no change", "least_change_taken_as_resolved": "17%"}}}, "atoms_in_the_cell": {"Al": 5, "Hf": 30, "N": 19, "O": 45, "Zr": 3}, "density_g_per_cm3": 9.015, "youngs_modulus_gpa": 181.508, "mean_coordination": 5.947, "mean_bond_length_angstrom": 2.109, "formation_energy_ev_per_atom": -3.046, "static_dielectric_constant": 21.628, "refractive_index": 2.307, "tauc_gap_ev": 3.684, "bulk_modulus_gpa": 167.731, "shear_modulus_gpa": 68.772, "electronic_dielectric_constant": 5.063, "hse06_gap_between_levels_at_gamma_ev": 3.413, "failures": [], "structure_from_the_learned_potential": {"cubic_cell_side_angstrom": 10.761, "positions_angstrom": {"Al": [[0.02, 8.466, 10.628], [6.461, 8.916, 6.971], [2.841, 9.87, 0.333], [3.993, 5.047, 9.207], [1.105, 9.142, 2.84]], "Hf": [[5.124, 8.206, 2.793], [2.162, 6.72, 1.683], [6.125, 3.67, 7.021], [1.001, 0.716, 4.913], [4.311, 7.935, 8.779], [6.306, 9.944, 10.531], [10.0, 2.107, 10.506], [6.088, 3.525, 3.968], [6.535, 0.374, 4.758], [9.745, 3.395, 4.861], [2.241, 3.774, 4.953], [8.773, 8.124, 8.355], [8.397, 8.378, 2.133], [9.365, 9.246, 5.296], [7.162, 6.648, 10.487], [1.457, 2.575, 8.098], [3.877, 1.871, 10.378], [7.746, 6.463, 4.868], [4.182, 1.32, 6.975], [1.37, 10.127, 8.091], [0.342, 6.318, 4.731], [6.901, 2.669, 10.098], [1.41, 6.969, 7.551], [1.027, 3.047, 2.004], [9.173, 4.743, 7.817], [8.717, 0.92, 2.357], [8.337, 4.409, 1.663], [4.27, 4.49, 1.886], [3.635, 0.889, 2.925], [0.873, 4.827, 10.271]], "N": [[8.181, 2.372, 0.944], [5.698, 1.111, 10.648], [6.783, 7.578, 3.558], [3.955, 4.564, 4.1], [5.065, 10.182, 3.649], [2.216, 4.668, 1.31], [0.318, 2.493, 6.291], [2.993, 0.772, 1.078], [2.031, 5.764, 5.964], [4.331, 9.341, 10.196], [2.064, 2.08, 3.691], [2.69, 8.606, 7.459], [5.563, 2.139, 5.602], [2.482, 0.232, 6.322], [6.298, 5.075, 5.48], [6.864, 8.972, 8.772], [10.239, 4.064, 0.858], [7.967, 8.012, 6.34], [0.508, 4.387, 3.826]], "O": [[8.162, 6.296, 8.685], [0.13, 0.999, 8.741], [0.11, 7.805, 6.136], [6.428, 8.22, 1.011], [5.315, 10.282, 6.46], [3.915, 7.628, 4.393], [1.291, 7.373, 3.34], [2.377, 10.095, 3.883], [8.41, 3.011, 6.464], [8.254, 4.362, 3.749], [4.171, 6.571, 1.795], [8.942, 8.148, 10.425], [7.958, 10.227, 1.172], [6.226, 4.656, 2.296], [1.3, 2.64, 10.583], [10.487, 8.887, 1.631], [9.897, 1.634, 3.993], [9.406, 7.464, 3.956], [2.962, 2.9, 6.663], [8.156, 10.009, 3.739], [5.096, 7.77, 6.777], [7.23, 4.679, 10.752], [2.517, 8.773, 1.67], [7.229, 1.803, 3.531], [1.369, 9.676, 10.166], [7.416, 3.93, 8.471], [8.378, 1.524, 9.135], [10.571, 1.273, 1.497], [2.842, 1.078, 8.749], [2.861, 6.529, 9.118], [0.831, 6.846, 0.181], [8.37, 6.442, 1.454], [0.007, 9.921, 4.003], [4.533, 3.846, 10.591], [10.538, 10.463, 6.574], [8.017, 0.01, 6.267], [5.299, 6.356, 9.697], [4.621, 4.965, 7.514], [4.722, 2.551, 2.554], [10.353, 3.461, 8.844], [5.227, 2.361, 8.391], [2.405, 4.123, 8.966], [9.511, 5.389, 5.909], [0.03, 5.842, 8.546], [10.749, 8.57, 8.615]], "Zr": [[9.315, 1.322, 7.299], [3.583, 9.315, 5.576], [4.322, 5.982, 5.624]]}}, "structure_relaxed_by_dft": {"cubic_cell_side_angstrom": 10.753, "positions_angstrom": {"Al": [[0.027, 8.46, 10.618], [6.441, 8.883, 6.98], [2.843, 9.855, 0.349], [3.997, 5.048, 9.204], [1.102, 9.139, 2.838]], "Hf": [[5.116, 8.195, 2.762], [2.147, 6.703, 1.715], [6.109, 3.674, 7.024], [1.001, 0.72, 4.9], [4.298, 7.926, 8.787], [6.31, 9.961, 10.52], [9.989, 2.098, 10.491], [6.114, 3.528, 3.957], [6.541, 0.372, 4.762], [9.727, 3.397, 4.854], [2.247, 3.777, 4.947], [8.794, 8.113, 8.329], [8.392, 8.375, 2.127], [9.358, 9.246, 5.289], [7.158, 6.662, 10.469], [1.445, 2.571, 8.083], [3.814, 1.904, 10.342], [7.733, 6.458, 4.861], [4.184, 1.313, 6.969], [1.381, 10.126, 8.093], [0.328, 6.32, 4.742], [6.867, 2.686, 10.107], [1.399, 6.961, 7.569], [1.022, 2.995, 2.001], [9.153, 4.732, 7.82], [8.708, 0.918, 2.351], [8.351, 4.433, 1.653], [4.276, 4.484, 1.881], [3.654, 0.888, 2.925], [0.897, 4.824, 10.27]], "N": [[8.17, 2.379, 0.947], [5.653, 1.126, 10.621], [6.777, 7.575, 3.544], [3.964, 4.569, 4.096], [5.068, 10.169, 3.646], [2.223, 4.646, 1.308], [0.307, 2.473, 6.273], [2.995, 0.776, 1.079], [2.032, 5.773, 5.968], [4.338, 9.319, 10.215], [2.074, 2.089, 3.685], [2.689, 8.59, 7.467], [5.554, 2.138, 5.591], [2.48, 0.207, 6.311], [6.296, 5.071, 5.486], [6.847, 8.924, 8.782], [10.243, 4.037, 0.835], [7.948, 8.016, 6.334], [0.503, 4.406, 3.827]], "O": [[8.156, 6.293, 8.672], [0.126, 1.0, 8.724], [0.069, 7.79, 6.174], [6.436, 8.216, 1.008], [5.32, 10.268, 6.446], [3.907, 7.626, 4.367], [1.275, 7.387, 3.363], [2.371, 10.103, 3.864], [8.395, 3.007, 6.471], [8.238, 4.371, 3.747], [4.162, 6.554, 1.788], [8.941, 8.161, 10.397], [7.951, 10.223, 1.153], [6.236, 4.658, 2.279], [1.314, 2.621, 10.571], [10.473, 8.888, 1.63], [9.936, 1.672, 3.924], [9.394, 7.465, 3.961], [2.95, 2.876, 6.647], [8.154, 10.014, 3.726], [5.073, 7.764, 6.768], [7.247, 4.697, 10.742], [2.515, 8.752, 1.679], [7.249, 1.808, 3.549], [1.376, 9.675, 10.17], [7.403, 3.925, 8.479], [8.352, 1.514, 9.139], [10.564, 1.236, 1.463], [2.823, 1.055, 8.727], [2.841, 6.506, 9.125], [0.839, 6.843, 0.202], [8.395, 6.456, 1.436], [10.753, 9.923, 3.99], [4.568, 3.85, 10.574], [10.535, 10.446, 6.571], [8.025, 0.025, 6.249], [5.293, 6.349, 9.691], [4.603, 4.956, 7.512], [4.732, 2.555, 2.569], [10.35, 3.454, 8.827], [5.2, 2.363, 8.379], [2.439, 4.079, 8.982], [9.504, 5.371, 5.915], [0.006, 5.844, 8.565], [0.014, 8.559, 8.63]], "Zr": [[9.295, 1.313, 7.308], [3.577, 9.293, 5.576], [4.313, 5.987, 5.615]]}}, "run_times": ["melt and quench on the learned potential PET-MAD-S 1.6 (with VASP's single points, to correct its pressure), 6 runs (97 to 105 atoms): 6,064 to 9,995 s each on 4 vCPUs (AMD EPYC).", "r²SCAN+rVV10 relaxation in VASP, 6 runs (97 to 105 atoms): 287 to 5,844 s each on 16 vCPUs (AMD EPYC, Intel Xeon).", "r²SCAN response to a field in VASP, 4 runs (102 to 105 atoms): 1,076 to 2,363 s each on 16 vCPUs (AMD EPYC, Intel Xeon).", "r²SCAN+rVV10 force constants in VASP, 4 runs (102 to 105 atoms): 569 to 1,011 s each on 16 vCPUs (AMD EPYC, Intel Xeon).", "r²SCAN+rVV10 elastic constants in VASP, 6 runs (97 to 105 atoms): 677 to 1,473 s each on 16 vCPUs (AMD EPYC, Intel Xeon).", "HSE06 levels in VASP, 4 runs (102 to 105 atoms): 155 to 333 s each on 16 vCPUs (AMD EPYC).", "r²SCAN optical spectrum in VASP, 4 runs (102 to 105 atoms): 485 to 986 s each on 16 vCPUs (AMD EPYC, Intel Xeon)."]}